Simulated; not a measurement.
{"formula": "Ca2ZnMnO5", "space_group": "Cmc2_1", "property": "relaxed structure and formation energy", "method": {"name": "r²SCAN+U (U = 1.7 eV on Mn)", "program": "dft", "known_error": "On oxides and halides with a U in our tests, it missed measured formation enthalpies by 0.03 eV per atom and volumes by 1% on average. Its competing phases and elements may have used any of our builds. Put on one zero, their energies agreed within 0.13 meV per atom in nine of ten, but about one magnetic run in fifty ended in another state."}, "notes": ["A learned potential took the relaxation's first steps, and DFT finished it. No distortion of lower symmetry was looked for, except any that an order of spins or orbitals brings, so the crystal may be unstable against one.", "The hull is built from a list of measured and predicted phases of these elements, in the same method. Most of those were relaxed by a learned potential and then loosely by DFT, which in a few left the potential's cell as it was.", "The energies of the metals with a U, and of O₂, F₂ and Cl₂, each have a shift that is fitted to measured formation enthalpies.", "A label such as Ca1 counts that element's sites, in the structure's order.", "The formation energy is relative to fcc Ca, hcp Zn, Mn's fitted energy and O₂'s fitted energy.", "Our list of phases has no other structure of this formula, so none was compared.", "In our tests on oxides, the gap in r²SCAN with a U missed measured ones by 0.5 eV on average, and was about as often too wide as too narrow.", "r²SCAN+U can choose the wrong magnetic order, or give one to a crystal that really has none."], "caution": "Some of these results are doubtful; see the notes after them.", "values": {"formation_energy_eV_per_atom": -2.46, "energy_above_hull_meV_per_atom": 85, "band_gap_eV": 1.07, "gap_is_direct": false, "least_direct_gap_eV": 1.51, "density_g_per_cm3": 4.45, "volume_Å3_per_atom": 11.62, "magnetic_order": "ferromagnetic", "kind_of_order_is_decided_in_this_method": false, "net_moment_μB_per_formula_unit": 3.0, "dimensions_of_bonding": 3, "is_polar": true, "nearest_neighbours_Å": {"Mn–O": 1.86, "Zn–O": 1.87, "Ca–O": 2.28}, "neighbours": {"Ca1": "6 O at 2.28 to 2.42 Å", "Ca2": "8 O at 2.34 to 2.62 Å", "Zn": "5 O (4 at 1.87 to 2.12 and 1 at 2.48 Å) [distorted ZnO₅ trigonal bipyramid]", "Mn": "6 O at 1.86 to 2.01 Å [MnO₆ octahedron, angles 78 to 104°]", "O1": "2 Zn at 1.95 Å, 1 Mn at 1.95 Å and 2 Ca at 2.42 and 2.62 Å", "O2": "2 Mn at 2.01 Å (100° apart) and 3 Ca (1 at 2.35 and 2 at 2.55 Å)", "O3": "2 Mn at 1.97 Å, 1 Zn at 2.12 Å and 1 Ca at 2.35 Å", "O4": "1 Mn at 1.86 Å, 4 Ca (2 at 2.36 and 2 at 2.54 Å) and 1 Zn at 2.48 Å", "O5": "1 Zn at 1.87 Å and 4 Ca (2 at 2.28 and 2 at 2.34 Å)"}, "shortest_distances_of_other_pairs_Å": {"Zn–Mn": 2.91, "Ca–Mn": 3.05, "Ca–Ca": 3.09, "Zn–Zn": 3.09, "Mn–Mn": 3.09, "Ca–Zn": 3.22}, "lowest_mixture_of_other_formulas": [{"formula": "Ca2MnO4", "space_group": "I4_1/acd", "share_of_atoms": 0.778, "formation_energy_eV_per_atom": -2.784, "structure_is_from": "the Materials Project"}, {"formula": "ZnO", "space_group": "P6_3mc", "share_of_atoms": 0.222, "formation_energy_eV_per_atom": -1.71, "structure_is_from": "the Materials Project"}], "energy_above_that_mixture_meV_per_atom": 85}, "structure": {"cell": {"a": 3.092, "b": 13.151, "c": 10.286}, "sites": [["Ca", "4a", 0, 0.0853, 0], ["Ca", "4a", 0, 0.1344, 0.3587], ["Zn", "4a", 0, 0.4496, 0.2125], ["Mn", "4a", 0, 0.2263, 0.6311], ["O", "4a", 0, 0.0797, 0.6037], ["O", "4a", 0, 0.2637, 0.0067], ["O", "4a", 0, 0.2905, 0.2472], ["O", "4a", 0, 0.366, 0.6622], ["O", "4a", 0, 0.4978, 0.8813]], "relaxed_in": "r²SCAN+U (U = 1.7 eV on Mn)", "before_relaxation": {"source": "a calculated one from the Alexandria database", "space_group": "Cmc2_1", "cell": {"a": 3.152, "b": 13.365, "c": 10.416}, "sites": [["Ca", "4a", 0, 0.0829, 0], ["Ca", "4a", 0, 0.1328, 0.3531], ["Zn", "4a", 0, 0.4451, 0.2112], ["Mn", "4a", 0, 0.2282, 0.6256], ["O", "4a", 0, 0.0811, 0.6005], ["O", "4a", 0, 0.2614, 0.0009], ["O", "4a", 0, 0.2877, 0.2425], ["O", "4a", 0, 0.3682, 0.6587], ["O", "4a", 0, 0.4984, 0.8786]]}}, "notes_on_the_results": {"notes": ["Another state ties with parallel spins, which are shown by convention.", "Through its 6 O, Ca1 shares a face with 1 Ca, edges with 3 Ca, 2 Zn and 2 Mn, and corners with 6 Ca (Ca–O–Ca 121 to 163°), 2 Zn and 1 Mn. Through its 8 O, Ca2 shares faces with 3 Ca and 1 Mn, edges with 1 Ca, 2 Zn and 2 Mn, and corners with 6 Ca, 3 Zn and 2 Mn. Through its 5 O, Zn shares edges with 4 Ca and 2 Mn, and corners with 5 Ca, 2 Zn (Zn–O–Zn 105°) and 1 Mn. Through its 6 O, Mn shares a face with 1 Ca, edges with 4 Ca, 2 Zn and 2 Mn, and corners with 3 Ca and 1 Zn.", "The magnetic order is undecided, since the lowest states are too close to rank with confidence.", "The gap depends on the order: in r²SCAN+U and on the same k-points, another state, with opposed spins and no net moment, has a gap that is 0.06 eV wider.", "Occupations of the d shells' natural orbitals, out of 1 for each spin, with U = 1.7 eV on Mn: Mn, majority 1.00 × 2, 0.99, 0.53, 0.52 and minority 0.32, 0.29, 0.13 × 2, 0.08.", "The band gap is indirect, from the zone-boundary point k = (0, 1, 0) to a point near k = (0.32, 1, 0). Both edges of the gap belong to the majority spin. The least direct gap within one spin lies at a point near k = (0.3, 1, 0). Here k is in the reciprocal axes of the conventional cell."]}, "run_times": {"relaxation_and_ground_state": ["The learned potential PET-OMat, first guess at the structure, which DFT may not use (18 atoms): 7 s on 4 vCPUs (Intel Xeon).", "r²SCAN+U single point, 6 runs (18 atoms): from 27 s (81 k-points, light settings) to 46 s (96 k-points, spin-polarised, light settings) on 4 vCPUs (AMD EPYC), summing to 3.6 min.", "r²SCAN+U single point, 11 runs (spin-polarised): from 11 s (18 atoms, 81 k-points, light settings) to 50 s (72 atoms, 24 k-points, light settings) on 16 vCPUs (AMD EPYC), summing to 4.5 min.", "r²SCAN+U relaxation (18 atoms, 81 k-points, spin-polarised, 6 steps): 22 s on 16 vCPUs (AMD EPYC).", "r²SCAN+U single point with band energies, 2 runs (18 atoms, 192 k-points, spin-polarised): 22 s (bands at 12 k-points) and 35 s (bands at 70 k-points) on 16 vCPUs (AMD EPYC).", "Together these used 1.8 vCPU-hours."]}}